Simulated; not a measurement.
{"material": "amorphous SiO₂/largely crystalline HfO₂ with an oxide layer of 75% Pm and 25% Mg", "family": "dipole layers between amorphous silica and largely crystalline hafnia", "design": {"dopant": "Pm", "codopant": "Mg", "share": 25}, "added_cations_1e14_per_cm2": {"Mg": 1.81, "Pm": 5.44}, "method": "Learned potentials made this structure. NEP89 quenched the two films, and PET-MAD relaxed them, and then, with every mass set to 25 u, melted the middle of the stack at 5000 K, held it at 3200 K for 4.5 ps, cooled it to 1400 K in 9 ps and then to 100 K, and relaxed it. r²SCAN in our DFT code at 500 eV (PAW, Γ point, dipole correction) then relaxed it for up to 12 steps, towards 0.12 eV/Å. Atoms tagged 0 stayed where the potentials put them, and those tagged 2 moved as one body. The undoped stacks' and crystalline oxides' values were calculated beforehand in our DFT code, with the same PAW files. A threshold shift is the vacuum step of a blank, which is the same stack with a layer of HfO₂, less this stack's. The learned potential is poor for open 4f shells, so it melted La in place of Pm, and only the DFT relaxation tells the two apart. There Pm is trivalent, with its 4f electrons held in the core, so their levels are left out of the gap.", "check_against_measurements": "This method missed its check: for six elements, differences between mean shifts were 0.32 V off, where 0.25 was allowed and predicting no change gives 0.44. That supports a large change's direction, and not its size. The other quantities are unchecked. No measured shift was compared for Pm.", "limits": "There is no silicon channel, gate metal or fixed charge, and the layer was put at the interface by hand. The potentials have no explicit long-range electrostatics. PET-MAD's energies favour large dipoles more than r²SCAN's do, so it probably exaggerates differences between layers. The slab's free faces can set its gap. The melt's height is fixed by an assumed volume for each oxide, which the added thickness mostly repeats.", "note": "This is one small glass. Its step scatters from glass to glass by 0.6 to 1.2 V, depending on the layer, so only the mean of many is a prediction. A state's shares are as our DFT code divides it among the atoms, and another division would give other shares.", "caution": "Some of these results are doubtful; see the notes after them.", "zero_of_the_shifts": "The blank only adds HfO₂ to HfO₂, which should shift nothing, yet its vacuum step lies 0.26 ± 0.05 V from that of the stack with no layer, for an unknown cause. So the zero of these shifts is unsure by about that much, and those from the blank were mostly more negative than the measured ones.", "threshold_shift_of_all_cells_V": {"mean": -0.619, "standard_error": 0.078, "cells": 128, "mean_from_the_stack_with_no_layer": -0.355}, "r2SCAN": {"vacuum_step_hafnia_less_silica_eV": 0.442, "slab_gap_eV": 3.696, "highest_filled_state_shares": {"O": 0.95, "Si": 0.0, "Hf": 0.05, "Pm": 0.0, "Mg": 0.0}, "lowest_empty_state_shares": {"O": 0.69, "Si": 0.2, "Hf": 0.01, "Pm": 0.06, "Mg": 0.04}, "threshold_shift_V": -0.989, "largest_force_left_eV_per_angstrom": 0.073, "dopants": {"Mg": {"effective_coordination_number": 3.34, "oxygen_bond_angstrom": 1.955, "share_of_its_oxygens_on_Si": 0.86, "share_of_its_oxygens_on_Hf": 0.14}, "Pm": {"effective_coordination_number": 5.29, "oxygen_bond_angstrom": 2.337, "share_of_its_oxygens_on_Si": 0.39, "share_of_its_oxygens_on_Hf": 0.68}}, "Si_O_Si_bridges": 40, "oxygens_on_one_Si": 16, "O_O_bonds": 0}, "structure_from_the_learned_potentials": {"cell_angstrom": [10.5, 10.5, 29.0], "elements": "O O Si Si O O O O O Si O O O Si Si Si O O Si O Si O O Si O Si O Si O O O O O O O Si Si O Si O Si Si Si O O O Si Si O Si O O O O Si O O Si O O O O O O Si O O O O O Si O Hf O O O O Hf Hf Hf O O O O O Hf O Hf O Hf O O O O Hf Hf O O Hf O O O Hf Hf Hf O O O O Hf O O Hf O O Hf Hf O O O O O O O O Hf O Hf O O O O Hf O O O Hf Hf O Hf O O Hf O Pm O O Pm Mg O O O Pm Mg O O Pm Pm O O O Pm O", "tags": "0101110001010011111010110011101101100000001000010100000110111011010100112212122211112121211122221212111212221122211211221221111211121221222112121111111111111111111", "positions_angstrom": [[4.548, 9.423, 6.217], [9.837, 3.439, 9.303], [1.286, 8.733, 8.826], [0.545, 2.478, 9.717], [8.036, 3.818, 16.631], [3.014, 0.849, 10.3], [8.358, 1.677, 8.387], [8.595, 7.397, 7.68], [8.01, 4.345, 7.492], [5.211, 6.097, 10.016], [7.079, 8.586, 5.727], [0.451, 1.344, 10.874], [4.397, 6.359, 8.604], [4.321, 5.8, 7.107], [7.26, 8.459, 10.89], [3.609, 7.636, 14.394], [8.759, 8.22, 10.242], [4.281, 3.067, 10.758], [9.537, 5.274, 11.557], [0.946, 1.65, 8.369], [9.358, 7.144, 9.165], [2.76, 8.645, 8.139], [6.8, 9.915, 10.502], [9.036, 5.06, 16.255], [8.089, 6.135, 5.501], [7.242, 4.876, 6.148], [2.609, 6.714, 13.48], [3.276, 2.32, 9.729], [6.16, 4.138, 14.009], [6.336, 0.711, 5.245], [6.301, 7.258, 10.325], [4.14, 5.866, 11.149], [6.229, 2.314, 7.284], [6.701, 2.874, 11.778], [9.374, 5.847, 17.689], [0.662, 1.818, 6.758], [0.393, 9.435, 6.151], [3.767, 2.085, 8.219], [6.037, 2.273, 5.687], [2.039, 2.406, 6.182], [8.977, 3.139, 7.956], [6.831, 1.205, 8.285], [1.691, 0.281, 11.027], [0.237, 0.528, 5.852], [6.647, 10.227, 7.664], [4.456, 2.57, 5.546], [3.451, 2.866, 6.802], [6.146, 9.138, 13.647], [1.895, 8.942, 5.71], [7.382, 3.772, 13.062], [9.952, 2.892, 6.673], [6.951, 3.549, 5.175], [3.434, 4.455, 7.084], [9.718, 8.455, 5.558], [8.378, 7.651, 6.093], [0.011, 6.411, 12.176], [6.146, 1.779, 9.691], [3.227, 8.516, 6.564], [7.324, 8.444, 12.588], [1.961, 3.291, 9.954], [6.903, 9.066, 15.061], [3.613, 6.975, 6.237], [8.094, 5.063, 12.314], [6.105, 4.667, 9.78], [6.135, 9.835, 6.167], [9.19, 5.738, 9.992], [0.512, 7.299, 9.003], [4.916, 8.078, 13.535], [0.296, 9.447, 7.764], [5.799, 5.492, 6.541], [5.868, 3.236, 10.43], [1.304, 9.37, 10.309], [1.452, 0.124, 22.295], [5.287, 8.878, 21.816], [6.488, 7.091, 20.235], [0.084, 0.128, 23.768], [9.238, 7.006, 20.027], [9.289, 1.874, 23.395], [1.451, 7.124, 22.294], [9.289, 8.872, 23.398], [4.07, 4.904, 17.82], [10.123, 8.624, 14.826], [8.675, 1.523, 18.906], [5.635, 0.114, 13.235], [5.332, 7.127, 23.774], [5.008, 8.887, 19.636], [8.144, 0.124, 23.823], [5.117, 5.324, 19.672], [2.564, 1.874, 22.011], [7.768, 7.146, 18.658], [9.184, 0.53, 16.43], [3.928, 3.63, 20.054], [0.084, 7.127, 23.768], [8.143, 3.624, 23.822], [4.036, 8.872, 23.399], [6.7, 7.124, 22.3], [1.403, 5.192, 18.1], [0.036, 5.38, 21.811], [10.496, 2.965, 13.933], [7.812, 1.874, 22.012], [0.893, 0.117, 20.057], [9.285, 3.86, 19.667], [7.67, 3.289, 18.558], [1.451, 3.624, 22.294], [2.434, 0.235, 18.394], [8.143, 7.123, 23.825], [5.332, 0.126, 23.772], [7.813, 5.375, 22.011], [3.753, 0.158, 20.023], [5.025, 1.773, 19.707], [7.814, 8.873, 22.012], [5.332, 3.626, 23.774], [4.036, 5.373, 23.4], [6.674, 5.356, 18.28], [6.457, 3.558, 20.187], [4.037, 1.873, 23.401], [0.268, 10.175, 15.982], [6.314, 0.074, 20.041], [0.037, 8.878, 21.811], [5.286, 5.379, 21.817], [4.026, 7.023, 19.587], [0.084, 3.625, 23.766], [2.891, 3.625, 23.822], [8.837, 8.908, 18.428], [2.16, 0.484, 16.34], [10.367, 2.047, 19.728], [6.276, 8.409, 18.072], [6.701, 0.123, 22.3], [1.239, 7.219, 20.0], [2.04, 3.134, 13.589], [0.956, 9.173, 17.835], [2.892, 0.124, 23.823], [0.043, 5.456, 19.582], [0.036, 1.879, 21.809], [2.565, 8.874, 22.008], [1.139, 2.054, 18.238], [9.288, 5.374, 23.396], [6.7, 3.624, 22.3], [5.285, 1.879, 21.816], [2.582, 3.588, 18.57], [1.245, 3.699, 20.207], [2.891, 7.124, 23.821], [10.434, 8.747, 19.631], [2.564, 5.374, 22.01], [2.971, 0.984, 14.384], [8.511, 2.768, 13.592], [0.504, 1.098, 14.439], [5.774, 5.138, 16.032], [6.449, 0.828, 11.657], [4.084, 6.784, 15.681], [10.218, 4.42, 15.314], [6.199, 2.039, 18.022], [0.943, 8.316, 13.01], [8.351, 7.853, 14.648], [3.654, 1.888, 18.117], [10.444, 3.929, 11.906], [2.702, 7.144, 17.663], [2.345, 4.875, 12.114], [2.022, 10.408, 12.518], [2.66, 8.924, 14.711], [8.058, 6.153, 15.504], [7.307, 10.471, 17.428], [3.726, 9.196, 18.028]]}, "structure_after_r2SCAN": {"cell_angstrom": [10.5, 10.5, 29.0], "elements": "O O Si Si O O O O O Si O O O Si Si Si O O Si O Si O O Si O Si O Si O O O O O O O Si Si O Si O Si Si Si O O O Si Si O Si O O O O Si O O Si O O O O O O Si O O O O O Si O Hf O O O O Hf Hf Hf O O O O O Hf O Hf O Hf O O O O Hf Hf O O Hf O O O Hf Hf Hf O O O O Hf O O Hf O O Hf Hf O O O O O O O O Hf O Hf O O O O Hf O O O Hf Hf O Hf O O Hf O Pm O O Pm Mg O O O Pm Mg O O Pm Pm O O O Pm O", "tags": "0101110001010011111010110011101101100000001000010100000110111011010100112212122211112121211122221212111212221122211211221221111211121221222112121111111111111111111", "positions_angstrom": [[4.548, 9.423, 6.217], [9.847, 3.45, 9.28], [1.286, 8.733, 8.826], [0.564, 2.516, 9.724], [8.202, 3.963, 16.385], [3.043, 0.912, 10.353], [8.358, 1.677, 8.387], [8.595, 7.397, 7.68], [8.01, 4.345, 7.492], [5.24, 6.18, 10.008], [7.079, 8.586, 5.727], [0.47, 1.356, 10.858], [4.397, 6.359, 8.604], [4.321, 5.8, 7.107], [7.265, 8.598, 10.789], [3.657, 7.66, 14.319], [8.769, 8.252, 10.21], [4.315, 3.164, 10.72], [9.67, 5.292, 11.461], [0.946, 1.65, 8.369], [9.361, 7.159, 9.156], [2.76, 8.645, 8.139], [6.917, 10.082, 10.347], [9.167, 5.236, 16.043], [8.089, 6.135, 5.501], [7.242, 4.876, 6.148], [2.702, 6.68, 13.408], [3.31, 2.365, 9.735], [6.338, 4.253, 13.993], [6.336, 0.711, 5.245], [6.269, 7.42, 10.23], [4.195, 5.921, 11.15], [6.229, 2.314, 7.284], [6.76, 2.994, 11.744], [9.582, 5.972, 17.465], [0.662, 1.818, 6.758], [0.393, 9.435, 6.151], [3.767, 2.085, 8.219], [6.037, 2.273, 5.687], [2.039, 2.406, 6.182], [8.977, 3.139, 7.956], [6.831, 1.205, 8.285], [1.703, 0.296, 11.011], [0.237, 0.528, 5.852], [6.647, 10.227, 7.664], [4.456, 2.57, 5.546], [3.451, 2.866, 6.802], [6.112, 9.294, 13.552], [1.895, 8.942, 5.71], [7.521, 3.845, 13.025], [9.952, 2.892, 6.673], [6.951, 3.549, 5.175], [3.434, 4.455, 7.084], [9.718, 8.455, 5.558], [8.378, 7.651, 6.093], [0.269, 6.384, 11.936], [6.159, 1.885, 9.665], [3.227, 8.516, 6.564], [7.282, 8.646, 12.467], [1.988, 3.331, 9.914], [6.919, 9.306, 14.933], [3.613, 6.975, 6.237], [8.274, 5.132, 12.303], [6.162, 4.778, 9.767], [6.135, 9.835, 6.167], [9.188, 5.744, 9.935], [0.512, 7.299, 9.003], [4.927, 8.19, 13.45], [0.296, 9.447, 7.764], [5.799, 5.492, 6.541], [5.909, 3.346, 10.409], [1.323, 9.388, 10.288], [1.666, 0.175, 22.06], [5.501, 8.929, 21.581], [6.698, 7.151, 20.005], [0.298, 0.178, 23.533], [9.463, 7.055, 19.82], [9.504, 1.924, 23.161], [1.666, 7.175, 22.059], [9.504, 8.923, 23.163], [4.288, 4.979, 17.607], [10.228, 8.692, 14.538], [8.888, 1.589, 18.648], [5.522, 0.239, 13.088], [5.546, 7.178, 23.539], [5.219, 8.943, 19.41], [8.358, 0.174, 23.589], [5.337, 5.371, 19.46], [2.778, 1.925, 21.777], [7.99, 7.229, 18.462], [9.371, 0.386, 16.228], [4.14, 3.688, 19.836], [0.299, 7.178, 23.534], [8.358, 3.675, 23.588], [4.251, 8.923, 23.164], [6.915, 7.175, 22.065], [1.605, 5.244, 17.866], [0.251, 5.43, 21.576], [10.62, 3.037, 13.819], [8.026, 1.925, 21.777], [1.122, 0.169, 19.811], [9.5, 3.914, 19.378], [7.871, 3.35, 18.297], [1.666, 3.675, 22.06], [2.661, 0.276, 18.175], [8.358, 7.174, 23.59], [5.547, 0.177, 23.538], [8.027, 5.426, 21.776], [3.986, 0.219, 19.803], [5.244, 1.834, 19.475], [8.029, 8.924, 21.777], [5.547, 3.677, 23.539], [4.25, 5.424, 23.165], [6.886, 5.435, 18.06], [6.679, 3.612, 19.935], [4.251, 1.924, 23.166], [0.497, 10.14, 15.779], [6.551, 0.125, 19.782], [0.252, 8.929, 21.577], [5.5, 5.43, 21.582], [4.246, 7.068, 19.396], [0.298, 3.676, 23.532], [3.106, 3.676, 23.588], [9.033, 9.002, 18.308], [2.386, 0.544, 16.141], [10.58, 2.102, 19.486], [6.506, 8.497, 17.851], [6.916, 0.174, 22.066], [1.474, 7.26, 19.747], [2.188, 3.186, 13.414], [1.17, 9.16, 17.598], [3.106, 0.174, 23.588], [0.249, 5.504, 19.352], [0.251, 1.93, 21.575], [2.78, 8.925, 21.773], [1.336, 2.122, 17.993], [9.502, 5.425, 23.162], [6.915, 3.675, 22.065], [5.5, 1.93, 21.581], [2.794, 3.645, 18.35], [1.454, 3.747, 19.97], [3.105, 7.174, 23.587], [10.662, 8.794, 19.423], [2.778, 5.425, 21.775], [3.022, 1.061, 14.16], [8.639, 2.78, 13.467], [0.646, 1.223, 14.35], [5.95, 5.345, 15.918], [6.51, 0.94, 11.592], [4.205, 6.862, 15.6], [10.325, 4.628, 15.044], [6.423, 2.064, 17.781], [1.102, 8.253, 12.913], [8.395, 8.113, 14.583], [3.86, 1.945, 17.919], [10.556, 3.918, 11.753], [2.904, 7.163, 17.597], [2.377, 4.938, 12.011], [2.006, 10.364, 12.484], [2.631, 8.892, 14.608], [8.145, 6.37, 15.391], [7.548, 10.544, 17.388], [3.908, 9.214, 17.84]]}, "notes_on_the_results": {"known_limit": "Where our DFT code holds a lanthanide's 4f shell in the core, it uses pslibrary's PAW files with an added f projector. That projector was set by agreement with VASP, so a repeat in VASP isn't wholly independent. "}, "run_times": ["melt and quench of 2 cells with the learned potential PET-MAD, 64 runs (163 atoms): 2,687 to 6,973 s each on 4 vCPUs (AMD EPYC, Intel Xeon).", "r²SCAN relaxation in our DFT code, 128 runs (163 atoms): 160 to 1,145 s each on 16 vCPUs (AMD EPYC, Intel Xeon).", "HSE06 single point in our DFT code, 4 runs (163 atoms): 549 to 961 s each on 16 vCPUs (AMD EPYC, Intel Xeon)."]}